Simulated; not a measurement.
{"property": "binding of a point defect to a dislocation", "host": "AlSb", "host_structure": "zinc-blende", "dislocation": "30° Shockley partial", "burgers_vector": "1/6⟨112⟩, 2.52 Å long", "line": "⟨110⟩", "glide_plane": "{111}", "core": "Al core", "form": "glide set, with its core atoms paired along the line", "defect": "In in place of Al", "series": ["Substitutes for Al, and its vacancy, at the 30° Shockley partial (Al core) in AlSb, by defect", "In in place of Al at the dislocations of AlSb, by dislocation"], "definition": "The defect's energy in the perfect crystal less that at its best place found at the core, each over the same cell without it, so that a positive value means attraction. The defect is defined by the atoms added and removed, and may take any shape. The main value has the Fermi level at the middle of each method's own gap, and on each side the charge that HSE06 makes stable there, among those found. The cores' own bands keep their filling.", "cell": "A periodic cell of 576 atoms, 17.5 Å long along the line, has two straight dislocations of opposite sign, joined by a ribbon of intrinsic stacking fault. Each lies 21 Å from the nearest other, and the cell was strained to cancel its mean stress, except along the line. The two cores are chemically unlike, and can carry opposite charges, which shifts each one's electrostatic potential. One dislocation takes the defect.", "method": "Plane-wave PAW DFT in our DFT code, at 0 K, with no vibrations or spin–orbit coupling. Every run has a cutoff of 330 eV (the middle of its fade, and below the program's default for many elements), with our DFT code's larger frozen core for Sb, and Gaussian smearing of 0.01 eV. r²SCAN relaxed the structures, at its own lattice. The values in HSE06 and a dielectric-dependent r²SCAN hybrid (9.7% exact exchange, which is 1/ε∞ in r²SCAN) are single points on those. Each supercell's energy follows our DFT code's search for lower electronic states, magnetic ones included. The reference is a perfect supercell of 576 atoms with the same length along the line. Forces are under 0.02 eV/Å, at the k-point (¼, ¼, ¼). Charged cells have Kumagai and Oba's correction, with r²SCAN's static permittivity (a mean of 11.6), and the two cells are aligned by the potential at the atoms farthest from the cores. A charge counts only where our own test finds its carriers bound to the defect, and not spread through the cell or along a core. A carrier that only a hybrid's own relaxation would trap is missed.", "search": "At the core the learned potential PET-MAD made 62 relaxations, from unlike sites and from random leaps. At each charge of the main search another learned potential relaxed 42 starts. DFT relaxed 15 structures: the lowest of those and some sites picked for their strain or bonding, and at other charges its own lowest and some with a bond opened. The perfect crystal was searched likewise, with 4 in DFT.", "known_errors": "This kind of calculation missed its small check against measurements. In Si, r²SCAN binds neutral O 44% and neutral B 90% more strongly than measured, and neutral Au 53% more weakly, though measurements average over sites. A weaker check of sites, mostly against images of nitride alloys, passed with 9 of 10: in eight cases in GaN, AlN and diamond (four from one experiment) r²SCAN puts the solute on the observed side of the core, as its size alone would, and in GaN it picks the dislocation that gathers more Al, but not the one that gathers more Mg. Binding energies in other hosts, and the charge levels, are unchecked. In 15 repeats, a cell with 1.8 times the atoms changed r²SCAN's binding by 0.025 eV (3%) on average, and by up to 0.08 eV (20%) for a charged dopant in GaAs. In 5, a longer line changed it by 0.016 eV (1%) on average. In 29 random cases, two searches from different seeds, one twice as wide and neither with exchanges of atoms, gave main values within 0.05 eV in 25. For a vacancy and an interstitial in SiC they differed by 0.6 and 0.7 eV (19 and 66%). In 6 cases the energy at some charge differed by over 0.1 eV, so the other charges and the levels are less sure. On 67 bindings in 14 semiconductors, r²SCAN in VASP differed by 0.024 eV (2%) on average, and at most by 0.18 eV (43%), for Cu in InP. That leaves out five in which VASP ended in another spin state, and those in which it gave no value. In 58 tests of r²SCAN, PBEsol and RPBE on small cells, these settings gave forces within 0.5% of those at 600 eV with the default cores.", "charge": {"at_the_core": 0, "in_the_perfect_crystal": 0}, "binding_energy_eV": {"r²SCAN": 0.13, "HSE06": 0.1, "dielectric-dependent r²SCAN hybrid": 0.13}, "agreement": "All find attraction. They span 0.03 eV, or 25% of their mean size.", "by_charge": {"+2": {"r²SCAN at the core": "leaves holes in a band", "r²SCAN in the perfect crystal": "leaves holes in a band"}, "+1": {"r²SCAN at the core": "3 Sb + 1 Al at 2.78–2.99 Å, 1.0 μB, but not stable while the clean core is neutral, so the core itself may hold these carriers", "r²SCAN in the perfect crystal": "not calculated"}, "0": {"r²SCAN at the core": "1 Al + 3 Sb at 2.69–2.86 Å, 0.0 μB", "r²SCAN in the perfect crystal": "4 Sb at 2.80 Å, 0.0 μB", "binding_eV": {"r²SCAN": 0.13, "HSE06": 0.1}}, "−2": {"r²SCAN at the core": "changes the other dislocation's bonds, probably by passing carriers to it", "r²SCAN in the perfect crystal": "leaves electrons in a band"}}, "charge_levels": {"about": "Transitions between the charges that count, in eV above the perfect crystal's valence edge, so with no shallow, hydrogen-like ones. HSE06 has only the charges that r²SCAN makes stable, or nearly so, in or near its gap, at the core or in the crystal. The core's are given only within the window in which the clean core stays neutral, as judged by the clean array's bands and by opening a bond to trap two carriers.", "r²SCAN": {"crystal's_gap": 1.52, "in_the_perfect_crystal": "none found", "window": [0.14, 1.0], "at_the_core": "none found", "binding_eV_with_the_Fermi_level_at_the_window's_ends": [0.13, 0.13]}, "HSE06": {"crystal's_gap": 1.79, "in_the_perfect_crystal": "none found", "window": [0.28, 1.35], "at_the_core": "none found", "binding_eV_with_the_Fermi_level_at_the_window's_ends": [0.1, 0.1]}}, "by_place": {"about": "r²SCAN's binding at each unlike place that it relaxed, with the charge 0 there and in the perfect crystal.", "columns": ["x from the core's middle (Å)", "y", "the clean site's volume (% over the crystal's)", "nearest atoms", "binding (eV)"], "rows": [[0.1, 0.5, -3.7, "1 Al + 3 Sb at 2.69–2.86 Å", 0.13], [2.0, -3.2, 4.5, "4 Sb at 2.83–2.86 Å", 0.13], [-10.7, -10.4, 0.1, "4 Sb at 2.80–2.81 Å", 0.0, "between the dislocations"], [-1.1, 4.0, -4.9, "4 Sb at 2.77–2.81 Å", -0.09]]}, "structures_in_r²SCAN": {"about": "Of the main states. Atoms are given in Å from the guest, with z along the line, and at the core y normal to {111}. The crystal's nearest neighbours are 2.68 Å apart. A Löwdin charge depends on its basis, and suits only a comparison of the two places.", "clean_core": {"period_ang": 8.74, "in_8.74_ang_of_line": {"rings_of_3_4_5_or_7_atoms": {"5": 3}, "atoms_without_their_four_usual_neighbours": {"Al bonded to 1 Al and 3 Sb": 2}}, "shortest_and_longest_bonds_ang": {"Al–Sb": [2.63, 2.77], "Al–Al": [2.62, 2.62]}, "least_and_greatest_bond_angle_deg": [86, 129]}, "at_the_core": {"ang_from_the_core's_middle": 0.5, "side": "level with its middle", "clean_site's_Voronoi_volume_percent_over_the_crystal's": -3.7, "clean_site's_neighbours": {"Al": 1, "Sb": 3}, "electron's_potential_energy_at_the_clean_site_over_the_far_atoms'_eV": 0.76, "nearest_atoms": "1 Al + 3 Sb at 2.69–2.86 Å", "ang_off_its_site": 0.1, "host_atoms_that_moved_over_0.3_bonds": 0, "Lowdin_charge_e": -0.06, "moment_added_to_the_cell_muB": 0.0, "atoms": ["In 0.00 0.00 0.00", "Al -0.08 0.02 -2.69", "Sb 2.43 -1.23 0.58", "Sb -0.01 2.62 1.03", "Sb -2.24 -1.13 1.37", "Al -3.62 -0.30 -0.80", "Al -1.26 3.49 -1.12", "Al 3.56 -0.30 -1.64", "Sb -2.41 -1.16 -3.03", "Sb -0.06 2.59 -3.33", "Al 2.48 3.41 0.83", "Al 1.96 -3.82 0.13", "Al 3.45 -0.22 2.84", "Sb 2.10 -1.11 -3.79", "Sb -3.70 2.40 -0.95", "Sb 3.67 2.41 -1.38", "Al -2.03 -3.76 1.76", "Sb -0.65 -4.60 -0.35"]}, "in_the_perfect_crystal": {"nearest_atoms": "4 Sb at 2.80 Å", "ang_off_its_site": 0.0, "host_atoms_that_moved_over_0.3_bonds": 0, "Lowdin_charge_e": 0.02, "moment_added_to_the_cell_muB": 0.0, "relaxation_volume_from_the_cell's_pressure_ang3": 10.1, "atoms": ["In 0.00 0.00 0.00", "Sb 1.32 -0.94 -2.29", "Sb 1.32 -0.94 2.28", "Sb 0.00 2.80 0.00", "Sb -2.64 -0.93 0.00", "Al 0.00 0.00 4.40", "Al 0.00 0.00 -4.40", "Al -3.81 0.00 2.20", "Al -2.54 -3.60 0.00", "Al 3.82 0.00 -2.20", "Al -3.81 0.00 -2.20", "Al -1.27 3.60 2.20", "Al 2.54 3.60 0.00", "Al 1.27 -3.60 -2.20", "Al -1.27 3.60 -2.20", "Al 1.27 -3.60 2.20", "Al 3.82 0.00 2.20"]}}, "run_times": ["r²SCAN relaxation of the host alone in the dipole's cell, with a search for lower electronic states, in our DFT code (576 atoms): 37 s on one H100.", "a search of a defect's sites and shapes, with the learned potential PET-MAD, 2 runs (576 atoms): 183 to 302 s each on 16 vCPUs (AMD EPYC 9755).", "r²SCAN relaxation of the defect in the dipole's cell, with a search for lower electronic states, in our DFT code, 15 runs (576 atoms): 35 to 244 s each on one H100.", "relaxations with a learned potential, and not DFT, 7 runs (576 atoms): 3 to 6 s each on one shared H100.", "HSE06 single point of the defect in the dipole's cell, with a search for lower electronic states, in our DFT code, 3 runs (576 atoms): 65 to 71 s each on one H100.", "HSE06 single point of the host alone in the dipole's cell, with a search for lower electronic states, in our DFT code (576 atoms): 66 s on one H100.", "r²SCAN relaxation of carriers that the clean core traps, in the dipole's cell, with a search for lower electronic states, in our DFT code, 2 runs (576 atoms): 34 to 206 s each on one H100.", "HSE06 single point of carriers that the clean core traps, in the dipole's cell, with a search for lower electronic states, in our DFT code (576 atoms): 61 s on one H100.", "dielectric-dependent r²SCAN hybrid single point of the defect in the dipole's cell, with a search for lower electronic states, in our DFT code (576 atoms): 91 s on one H100.", "dielectric-dependent r²SCAN hybrid single point of the host alone in the dipole's cell, with a search for lower electronic states, in our DFT code (576 atoms): 89 s on one H100.", "r²SCAN relaxation of the host alone in the perfect supercell, with a search for lower electronic states, in our DFT code (576 atoms): 31 s on one H100.", "r²SCAN relaxation of the defect in the perfect supercell, with a search for lower electronic states, in our DFT code, 4 runs (576 atoms): 34 to 43 s each on one H100.", "HSE06 single point of the defect in the perfect supercell, with a search for lower electronic states, in our DFT code (576 atoms): 70 s on one H100.", "HSE06 single point of the host alone in the perfect supercell, with a search for lower electronic states, in our DFT code (576 atoms): 67 s on one H100.", "dielectric-dependent r²SCAN hybrid single point of the defect in the perfect supercell, with a search for lower electronic states, in our DFT code (576 atoms): 94 s on one H100.", "dielectric-dependent r²SCAN hybrid single point of the host alone in the perfect supercell, with a search for lower electronic states, in our DFT code (576 atoms): 93 s on one H100."]}